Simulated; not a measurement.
{"material": "amorphous Zr₅₆Ti₃₃Si₁₁", "nominal_atomic_percent": {"Si": 11.0, "Ti": 33.0, "Zr": 56.0}, "how_its_cells_were_made": "The learned potential PET-MAD-S 1.6 cooled 6 melts of about 100 atoms (starting temperature 2200 to 2500 K) at 24 to 28 K/ps, with its pressure corrected to DFT's, to 45% of their starting temperature, and then to 300 K in a few ps. VASP, in r²SCAN at one k-point, without spin, then relaxed each glass's atoms and volume at 0 K. So fast a quench leaves more disorder than a real glass has, and the composition may really crystallise or unmix.", "cell": "Number 2 of 6. One cell's values scatter about the glass's.", "atoms_in_the_cell": {"Si": 11, "Ti": 33, "Zr": 56}, "structure": {"method": "A learned potential's quench, relaxed in r²SCAN by VASP.", "cubic_cell_side_angstrom": 12.631, "positions_angstrom": {"Si": [[11.39, 6.9, 3.64], [3.66, 7.18, 10.1], [1.49, 11.24, 11.02], [2.31, 7.48, 1.12], [7.97, 12.32, 3.14], [6.86, 3.22, 6.16], [2.82, 5.97, 5.48], [4.36, 9.71, 7.76], [5.23, 8.41, 2.03], [2.65, 1.6, 6.81], [4.36, 1.32, 2.17]], "Ti": [[9.1, 3.88, 7.4], [7.86, 4.13, 3.91], [11.44, 9.3, 2.52], [1.66, 3.16, 8.9], [6.79, 6.35, 2.32], [4.07, 1.83, 9.12], [9.84, 7.07, 7.35], [10.65, 12.22, 6.74], [1.93, 6.02, 8.45], [5.93, 11.49, 11.89], [6.04, 6.2, 9.73], [0.52, 0.41, 5.85], [2.76, 11.58, 6.93], [3.77, 6.25, 2.91], [1.49, 7.02, 11.35], [3.66, 4.55, 10.25], [10.49, 8.9, 5.19], [4.42, 7.04, 7.51], [6.54, 3.58, 8.69], [2.62, 8.7, 6.02], [5.47, 5.12, 4.72], [7.07, 5.77, 7.02], [1.91, 1.99, 1.8], [9.41, 1.38, 12.08], [1.3, 7.66, 3.6], [8.7, 5.55, 9.4], [0.79, 4.51, 11.04], [8.98, 3.08, 10.07], [5.04, 7.86, 4.63], [11.76, 2.71, 10.2], [9.37, 7.29, 1.84], [11.72, 10.31, 10.14], [7.89, 6.4, 12.07]], "Zr": [[4.11, 3.98, 7.22], [4.74, 6.46, 12.53], [6.6, 11.22, 8.4], [9.96, 1.31, 2.1], [4.21, 2.07, 12.15], [11.95, 2.9, 0.58], [0.94, 3.8, 6.32], [2.19, 4.7, 0.85], [10.51, 11.54, 4.03], [10.77, 4.82, 5.42], [10.48, 5.21, 11.68], [4.98, 10.62, 5.28], [0.29, 12.31, 2.36], [10.45, 4.56, 2.61], [8.5, 6.79, 4.66], [0.74, 10.47, 4.64], [3.27, 3.2, 4.22], [11.73, 5.06, 8.56], [0.73, 4.92, 3.55], [8.36, 3.75, 0.99], [11.81, 12.23, 12.28], [6.19, 1.61, 4.07], [9.26, 11.03, 1.14], [3.01, 0.11, 4.19], [3.71, 9.44, 12.22], [0.11, 7.08, 6.28], [9.2, 1.76, 5.02], [6.89, 1.1, 1.0], [2.94, 12.11, 0.63], [12.48, 9.97, 7.31], [9.54, 10.01, 7.86], [10.58, 0.26, 9.62], [5.26, 3.94, 1.88], [0.9, 0.1, 8.74], [11.27, 2.1, 7.35], [3.89, 11.75, 9.91], [5.54, 11.26, 2.24], [6.46, 3.96, 11.49], [2.94, 9.71, 2.82], [5.26, 0.84, 6.73], [12.28, 2.19, 3.93], [5.63, 9.04, 10.04], [6.99, 8.55, 6.92], [7.79, 11.51, 5.66], [2.04, 9.18, 9.17], [1.52, 1.54, 11.36], [6.75, 1.1, 10.4], [8.65, 11.23, 10.89], [8.53, 8.26, 9.78], [8.2, 1.08, 7.72], [7.79, 9.35, 3.35], [0.71, 9.51, 0.3], [10.43, 8.61, 12.28], [11.69, 7.65, 9.73], [12.24, 6.57, 1.02], [7.16, 8.92, 0.2]]}}, "density": {"method": "The volume that VASP's r²SCAN gave after the learned potential's quench.", "known_error": "Against 31 measured amorphous metals it was 3% high on average, and its root-mean-square error in a change was 9%.", "g_per_cm3": 5.77}, "resistivity": {"method": "Calculated by the Kubo–Greenwood formula, in r²SCAN without spin, by our plane-wave PAW DFT code, at 500 eV on a shifted 3×3×3 mesh. The formula's delta function is broadened to a half-width of 0.1 eV at 1/e of its height. The conductivity is averaged over the axes. The structure is VASP's relaxed one, with no thermal motion, so the temperature enters only by the Fermi function. Spin–orbit coupling, localisation beyond the cell, and a real sample's impurities, voids and surfaces are left out.", "known_error": "It narrowly missed our bar on 93 measured amorphous metals with under 40% of Mn, Fe and Co. It was about 10% low on average, and the root-mean-square error of the logarithm was 26% (32% among films), against 53% for one constant. By a split made afterwards, the 71 that are based on transition metals give 21% against 28%, with 83% of clearly different pairs in the right order, where our bar is 85%. All ten that measure over 300 µΩ cm came out at 0.4 to 0.7 of that. Only one of the 93 held nitrogen, and none was a boride or phosphide of an early transition metal.", "cautions": ["Some of these results are doubtful; see the notes after them."], "at_300_k_microohm_cm": 170.0, "at_other_broadenings_microohm_cm": {"0.05 eV": 180.0, "0.2 eV": 165.0, "0.4 eV": 156.0}, "notes_on_the_results": {"cautions": ["In this cell, the program found no broadening at which the conductivity is level at 300 K.", "Among the checked alloys that were calculated at 100 to 200 µΩ cm, one constant did as well as this method (22%), so a small difference from another such alloy may not be real."]}}, "density_of_states": {"method": "Our sums over the same levels, in r²SCAN without spin, by our plane-wave PAW DFT code, each broadened by exp(−x²/s²) with s = 0.15 eV, and counting both spins.", "known_error": "It wasn't checked against measurements. A measured Sommerfeld coefficient is larger than the bare one, by the electrons' coupling to vibrations and spins.", "at_the_fermi_level_per_ev_and_atom": 1.1}, "run_times": ["r²SCAN ground state and Kubo–Greenwood sums in our DFT code (100 atoms): 308 s on 16 vCPUs (AMD EPYC)."]}